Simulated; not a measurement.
{"formula": "CaAu8Zn2", "space_group": "C2/m", "property": "Mössbauer parameters", "of": {"nucleus": "197Au"}, "method": {"name": "r²SCAN", "program": "dft", "known_error": "Those of linear gold(I) were 11 to 38% too small, and those of square-planar gold(III) up to 1.9 mm/s off, most of all where the measured one is near zero."}, "notes": ["Spin–orbit coupling is left out, which can move the gradients at and beside Au. In our tests it moved some heavy elements' by next to nothing, and Bi's in Bi₂Se₃ by over half."], "structure": {"cell": {"a": 15.179, "b": 3.953, "c": 6.933, "beta": 110.38}, "sites": [["Ca", "2a", 0, 0, 0], ["Au", "4i", 0.1031, 0, 0.4644], ["Au", "4i", 0.1791, 0, 0.9246], ["Au", "4i", 0.341, 0, 0.7618], ["Au", "4i", 0.4568, 0, 0.2815], ["Zn", "4i", 0.2854, 0, 0.3316]], "relaxed_in": "r²SCAN", "starting_structure": "a calculated one from the Alexandria database"}, "values": {"sites": {"Au1": {"isomer_shift_mm_per_s": null, "quadrupole_splitting_mm_per_s": 0.86, "Vzz_1e21_V_per_m2": 7.98, "asymmetry": 0.29, "Vzz_axis": "at 50° to its shortest bond (to Zn)"}, "Au2": {"isomer_shift_mm_per_s": null, "quadrupole_splitting_mm_per_s": 0.79, "Vzz_1e21_V_per_m2": 7.09, "asymmetry": 0.57, "Vzz_axis": "towards a neighbouring Au"}, "Au3": {"isomer_shift_mm_per_s": null, "quadrupole_splitting_mm_per_s": 1.94, "Vzz_1e21_V_per_m2": 17.6, "asymmetry": 0.5, "Vzz_axis": "at 54° to its shortest bond (to Zn)"}, "Au4": {"isomer_shift_mm_per_s": null, "quadrupole_splitting_mm_per_s": 0.95, "Vzz_1e21_V_per_m2": 8.39, "asymmetry": 0.63, "Vzz_axis": "at 44° to its shortest bond (to Zn)"}}}, "ground_state": {"method": "r²SCAN", "program": "dft", "energy_above_hull_meV_per_atom": 39, "magnetic_order": "none"}, "notes_on_the_results": {"notes": ["The parameters are for atoms at rest. Velocities are for the γ ray of 77.3 keV. The splitting has the sign of eQVzz, for the ground level's tabulated quadrupole moment Q of +547 mb (Stone, IAEA, INDC(NDS)-0833, 2021). A site's number counts its element's sites in the structure's order.", "At Au1 the isomer shift comes out as +0.98 mm/s.", "At Au2 the isomer shift comes out as +0.89 mm/s.", "At Au3 the isomer shift comes out as +1.76 mm/s.", "At Au4 the isomer shift comes out as +1.63 mm/s.", "By Löwdin's projections in the DFT code, Au1's d orbitals hold 9.76 electrons, and dxy + dx²−y² − (dxz + dyz)/2 − dz² is −0.01, with z along the axis of Vzz; Au3's d orbitals hold 9.76 electrons, and dxy + dx²−y² − (dxz + dyz)/2 − dz² is −0.01, with z along the axis of Vzz; Au4's d orbitals hold 9.75 electrons, and dxy + dx²−y² − (dxz + dyz)/2 − dz² is −0.01, with z along the axis of Vzz. These counts move charge from anions to cations, so they compare only between sites with like neighbours, and to about 0.03 electron. A positive imbalance makes Vzz more positive, but uneven p orbitals, which aren't counted, often outweigh it.", "The isomer shift is against a source in Pt, from the density at the nucleus by a straight line that is fitted to the measured shifts of 12 sites. It misses those by nearly a fifth of their range, so the shift isn't given as a value."]}, "run_times": {"this_property": ["r²SCAN single point with electric field gradients (11 atoms, 1,024 k-points): 54 s on 16 vCPUs (Intel Xeon).", "r²SCAN single point with electric field gradients on a coarser k-mesh as a check (11 atoms, 450 k-points): 2.3 min on 4 vCPUs (Intel Xeon).", "r²SCAN single point (11 atoms, 450 k-points): 18 s on 16 vCPUs (AMD EPYC).", "Together these used 28 vCPU-minutes."]}}